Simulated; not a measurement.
{"formula": "BaMoO4", "space_group": "I4_1/a", "property": "point defect", "of": {"defect": "Pm on Ba's site"}, "method": {"name": "HSE06 supercell at one k-point, with the atoms held where r²SCAN left them after a search in PBEsol, and corrected for its size, with the 4f electrons of Pm held in the core, as many as Pm³⁺ has", "program": "VASP 6.6.1, with our DFT code for the band gap and the permittivities, and pydefect 0.10.1 for the correction", "known_error": "This sort of defect wasn't checked systematically, but donors' levels deeper than 0.1 eV were 0.3 eV from measured ones on average, and anion vacancies' 0.5 eV; any level at which the 4f shell of Pm gains or loses an electron is missing, and so is any charge that needs one."}, "notes": ["Charges from +1 to −1 were calculated, in a supercell of 60 atoms whose images lie 10.9 Å apart. There, at one mean-value k-point, away from Γ, VASP relaxed eight defect structures with PBEsol, and then, with r²SCAN, the best at each charge that the defect held. A relaxation stops, often at its first step in the second functional, once it is predicted to gain under 4 meV more in the first or 8 meV in the second, and that gain is counted. One that runs out of steps may have up to 50 meV left. The size correction (after Kumagai and Oba) uses a static permittivity of 8.0 to 10.2 by axis.", "The 4f electrons of Pm are held in the core, so any band edge, level or trapping that they would bring is left out.", "In such a compound of Mo, HSE06's gap may be too wide as well as too narrow, and the levels' depths err with it.", "The remaining notes are on the crystal's structure and ground state.", "In a wide-gap oxide of Ti, V, Nb, Ta, Mo or W, the gap in r²SCAN is typically 0 to 15% below the measured edge of absorption, by our tests."], "caution": "Some of these results are doubtful; see the notes after them.", "values": {"host_band_gap_eV": 5.58, "stable_charges": [1, 0], "further_charges_may_be_stable": true, "transition_levels": [{"charges": "+1/0", "above_valence_band_eV": 4.98, "below_conduction_band_eV": 0.6}]}, "structure": {"origin_choice": 2, "cell": {"a": 5.616, "c": 12.758}, "sites": [["Ba", "4a", 0, 0.25, 0.125], ["Mo", "4b", 0, 0.25, 0.625], ["O", "16f", 0.1208, 0.0177, 0.7025]], "relaxed_in": "r²SCAN", "starting_structure": "a measured one from the Crystallography Open Database"}, "ground_state": {"method": "r²SCAN", "program": "our DFT code", "energy_above_hull_meV_per_atom": 0, "magnetic_order": "none"}, "notes_on_the_results": {"notes": ["VASP then ran HSE06 on two of the defect's structures and on the perfect cell, with the atoms held. Those are the states that were stable in r²SCAN or might become so, and the hybrid hasn't tested any other charge. The valence-band top is the perfect cell's highest level, moved by r²SCAN's step from its k-point to the true top, and the gap of 5.6 eV is HSE06's by our DFT code.", "As the Fermi level rises through the gap, the defect's charge goes from +1 to 0. (+1/0) lies 4.98 eV above the valence-band top and 0.60 eV below the conduction-band bottom. No negative state was found to be stable in the gap (but no starting structure put a second electron into the first one's distortion).", "Counting from the valence-band top, the study from r²SCAN's energies, in the same gap, has (+1/0) at 4.28 eV. That study's energy at a charge of 0 isn't plain r²SCAN's, whose self-interaction tends to spread a carrier. The trapped electron's energy is taken from its orbital, as calculated in the same structure without that carrier.", "At a charge of +1, it has 8 O at 2.49 to 2.51 Å, where Ba had 8 O at 2.75 to 2.79 Å. At a charge of 0, with one unpaired electron and 82% of the atoms' spin on one Mo, it has 8 O at 2.34 to 2.60 Å, where Ba had 8 O at 2.75 to 2.79 Å.", "With self-interaction taken out, the study in r²SCAN traps an electron 1.30 eV from the conduction-band bottom, at a charge of 0. Methods can differ by half an eV or more on such a carrier, even on one structure.", "Places off the site weren't searched at a charge of +1, and so small an ion may lie lower at one. Only the nearest neighbours are listed, so longer bonds may be left out.", "The remaining notes are on the crystal's structure and ground state.", "Learned potentials relaxed some other structures of this formula and put them higher, and DFT didn't calculate them, so one may still be lower."]}, "run_times": {"this_property": ["Our DFT code, r²SCAN single point (12 atoms, 4×4×4 k-mesh): 4 s on 4 vCPUs (AMD EPYC).", "Our DFT code, HSE06 single point with band energies (12 atoms, 32 k-points, bands at 1 k-point): 16 s on 16 vCPUs (AMD EPYC).", "Our DFT code, r²SCAN single point with band energies (12 atoms, 5×5×5 k-mesh, bands at 4 k-points): 7 s on 4 vCPUs (Intel Xeon).", "Our DFT code, r²SCAN DFPT Γ-point phonons, permittivity and Born charges with their ground state (12 atoms, 4×4×4 k-mesh, 4×4×4 k-mesh for the density and further k-points of its own for the field's response): 12 s on 16 vCPUs (AMD EPYC).", "pydefect, finite-size charge corrections, 17 runs: 2 to 3 s each on 4 vCPUs, summing to 41 s.", "Its runs, timed or not, include those on the perfect crystal, and the semilocal search for the defect's structures."]}}